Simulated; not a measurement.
{"formula": "Rb4Ge(P2S6)2", "space_group": "C2/c", "property": "formation and cohesive energy", "units": {"formation energy": "eV per atom", "cohesive energy": "eV per atom"}, "notes": ["The measured volume is a single paper's, mostly at room temperature, and other papers' can differ from it by 1 or 2%.", "These energies are for 0 K, without zero-point motion, and without spin–orbit coupling unless their method names it.", "The starting structure is a measured one from the Crystallography Open Database, with 42 atoms in the primitive cell.", "A method without structure_from relaxed the crystal itself. Its time sums all of its runs on this crystal, with any search of magnetic orders. A method with structure_from starts from that ground state, whose runs its time leaves out, and so does one with relaxed_again_from, which then relaxes the crystal by its own method. Runs on elements and free atoms, which many crystals share, are mostly left out too. Machines differ, so like runs' times can differ severalfold. K-points are counted before symmetry."], "calculated": {"the local density approximation": [{"method": "LDA", "program": "our DFT code", "notes": ["Its PAW files were made for PBE, and in tests two programs' LDA formation energies typically differed by 0.01 eV per atom, and by 0.02 in oxides."], "values": {"formation energy": -0.704}, "volume_above_measured_percent": -9.7, "vCPU_hours": 0.94, "longest_run": "Our DFT code, LDA relaxation (42 atoms, 9 k-points, 10 steps): 82 s on 16 vCPUs (Intel Xeon)"}], "GGAs": [{"method": "BLYP", "program": "our DFT code", "values": {"formation energy": -0.69}, "volume_above_measured_percent": 26.1, "vCPU_hours": 0.67, "longest_run": "Our DFT code, BLYP single point with band energies (42 atoms, 9 k-points, bands at 36 k-points): 39 s on 16 vCPUs (AMD EPYC)"}, {"method": "PBE", "program": "VASP 6.6.1", "values": {"formation energy": -0.686}, "volume_above_measured_percent": 12.3}, {"method": "PBE", "program": "our DFT code", "values": {"formation energy": -0.689}, "volume_above_measured_percent": 12.4, "vCPU_hours": 0.38, "longest_run": "Our DFT code, PBE single point with band energies (42 atoms, 9 k-points, bands at 41 k-points): 18 s on 16 vCPUs (AMD EPYC)"}, {"method": "PBEsol", "program": "our DFT code", "values": {"formation energy": -0.69}, "volume_above_measured_percent": 0.0, "vCPU_hours": 0.36, "longest_run": "Our DFT code, PBEsol single point with band energies (42 atoms, 9 k-points, bands at 41 k-points): 23 s on 16 vCPUs (AMD EPYC)"}, {"method": "PBEsol", "program": "VASP 6.6.1", "values": {"formation energy": -0.687}, "volume_above_measured_percent": 0.2}, {"method": "revPBE", "program": "our DFT code", "caution": "Some of these results are doubtful; see the notes after them.", "values": {"formation energy": -0.667}, "volume_above_measured_percent": 31.2, "vCPU_hours": 0.58, "longest_run": "Our DFT code, revPBE relaxation (42 atoms, 9 k-points, 17 steps): 28 s on 16 vCPUs (AMD EPYC)", "notes_on_the_results": {"notes": ["Its relaxation moved far from the starting structure, so its bonding may differ from the real crystal's."]}}, {"method": "RPBE", "program": "our DFT code", "values": {"formation energy": -0.669}, "volume_above_measured_percent": 29.3, "vCPU_hours": 0.75, "longest_run": "Our DFT code, RPBE single point with band energies (42 atoms, 9 k-points, bands at 36 k-points): 41 s on 16 vCPUs (AMD EPYC)"}], "GGAs with dispersion forces": [{"method": "BEEF-vdW", "program": "VASP 6.6.1", "values": {"formation energy": -0.724}, "volume_above_measured_percent": 10.3}, {"method": "optB86b-vdW", "program": "VASP 6.6.1", "values": {"formation energy": -0.722}, "volume_above_measured_percent": -2.2}, {"method": "optB88-vdW", "program": "VASP 6.6.1", "values": {"formation energy": -0.736}, "volume_above_measured_percent": -1.2}, {"method": "PBE+D3", "program": "our DFT code", "values": {"formation energy": -0.716}, "volume_above_measured_percent": -2.1, "vCPU_hours": 0.55, "longest_run": "Our DFT code, PBE+D3 single point (42 atoms, 9 k-points, spin-polarised): 52 s on 16 vCPUs (Intel Xeon)"}, {"method": "rev-vdW-DF2", "program": "VASP 6.6.1", "values": {"formation energy": -0.71}, "volume_above_measured_percent": -1.6}, {"method": "revPBE+D3", "program": "our DFT code", "values": {"formation energy": -0.722}, "volume_above_measured_percent": -3.2, "vCPU_hours": 0.37, "longest_run": "Our DFT code, revPBE+D3 single point with band energies (42 atoms, 12 k-points, bands at 37 k-points): 21 s on 16 vCPUs (AMD EPYC)"}, {"method": "rVV10", "program": "VASP 6.6.1", "values": {"formation energy": -0.704}, "volume_above_measured_percent": -1.5}, {"method": "vdW-DF-cx", "program": "VASP 6.6.1", "values": {"formation energy": -0.714}, "volume_above_measured_percent": -1.6}, {"method": "vdW-DF2", "program": "VASP 6.6.1", "values": {"formation energy": -0.728}, "volume_above_measured_percent": 7.9}, {"method": "vdW-DF3-opt2", "program": "VASP 6.6.1", "values": {"formation energy": -0.709}, "volume_above_measured_percent": -3.9}], "meta-GGAs": [{"method": "LAK", "program": "VASP 6.6.1", "values": {"formation energy": -0.824}, "volume_above_measured_percent": 2.1}, {"method": "MS2", "program": "VASP 6.6.1", "values": {"formation energy": -0.76}, "volume_above_measured_percent": 5.5}, {"method": "revTPSS", "program": "VASP 6.6.1", "notes": ["In our tests this functional took one or more elements, which it isn't run on, to energies that seem too low by over 0.1 eV per atom. A compound could do the same."], "values": {"formation energy": -0.719}, "volume_above_measured_percent": 8.9}, {"method": "r²SCAN", "program": "our DFT code", "values": {"formation energy": -0.809, "cohesive energy": 3.47}, "volume_above_measured_percent": 4.2, "vCPU_hours": 0.87, "longest_run": "Our DFT code, r²SCAN single point (42 atoms, 36 k-points): 73 s on 16 vCPUs (Intel Xeon)"}, {"method": "r²SCAN", "program": "VASP 6.6.1", "values": {"formation energy": -0.807, "cohesive energy": 3.46}, "volume_above_measured_percent": 4.2}, {"method": "r²SCAN", "program": "ABINIT 10.8.3", "values": {"formation energy": -0.8}, "volume_above_measured_percent": 4.7}, {"method": "r²SCAN+D3", "program": "our DFT code", "values": {"formation energy": -0.816}, "volume_above_measured_percent": -1.6, "vCPU_hours": 0.63, "longest_run": "Our DFT code, r²SCAN+D3 single point with band energies (42 atoms, 12 k-points, bands at 26 k-points): 37 s on 16 vCPUs (AMD EPYC)"}, {"method": "r²SCAN+D4", "program": "our DFT code", "values": {"formation energy": -0.799}, "volume_above_measured_percent": 0.1, "vCPU_hours": 0.74, "longest_run": "Our DFT code, r²SCAN+D4 single point with band energies (42 atoms, 9 k-points, bands at 26 k-points): 89 s on 16 vCPUs (Intel Xeon)"}, {"method": "r²SCAN+rVV10", "program": "our DFT code", "values": {"formation energy": -0.811, "cohesive energy": 3.6}, "volume_above_measured_percent": -1.9, "vCPU_hours": 0.97, "longest_run": "Our DFT code, r²SCAN+rVV10 single point (42 atoms, 36 k-points): 76 s on 16 vCPUs (Intel Xeon)"}], "hybrid functionals": [{"method": "B3LYP", "program": "our DFT code", "values": {"formation energy": -0.765}, "volume_above_measured_percent": 19.8, "vCPU_hours": 3.2, "longest_run": "Our DFT code, B3LYP relaxation (42 atoms, 9 k-points, 10 steps): 2.3 min on 32 vCPUs (AMD EPYC)"}, {"method": "HSE06", "program": "our DFT code", "values": {"formation energy": -0.756}, "volume_above_measured_percent": 10.2, "vCPU_hours": 3.2, "longest_run": "Our DFT code, HSE06 relaxation (42 atoms, 9 k-points, 8 steps): 2.2 min on 32 vCPUs (Intel Xeon)"}, {"method": "HSE06", "program": "VASP 6.6.1", "values": {"formation energy": -0.749}, "volume_above_measured_percent": 10.3}, {"method": "HSE06+D3", "program": "our DFT code", "values": {"formation energy": -0.8}, "volume_above_measured_percent": -5.9, "vCPU_hours": 2.4, "longest_run": "Our DFT code, HSE06+D3 relaxation (42 atoms, 9 k-points, 8 steps): 91 s on 32 vCPUs (AMD EPYC)"}, {"method": "HSEsol", "program": "our DFT code", "values": {"formation energy": -0.761}, "volume_above_measured_percent": 1.3, "vCPU_hours": 9.5, "longest_run": "Our DFT code, HSEsol relaxation (42 atoms, 9 k-points, 6 steps): 10 min on 32 vCPUs (AMD EPYC)"}, {"method": "PBE0", "program": "our DFT code", "values": {"formation energy": -0.764}, "volume_above_measured_percent": 10.0, "vCPU_hours": 3.1, "longest_run": "Our DFT code, PBE0 relaxation (42 atoms, 9 k-points, 9 steps): 2.8 min on 32 vCPUs (AMD EPYC)"}, {"method": "r²SCAN0", "program": "our DFT code", "values": {"formation energy": -0.839}, "volume_above_measured_percent": 3.9, "vCPU_hours": 3.1, "longest_run": "Our DFT code, r²SCAN0 relaxation (42 atoms, 9 k-points, 8 steps): 2.8 min on 32 vCPUs (AMD EPYC)"}, {"method": "r²SCANh", "program": "our DFT code", "values": {"formation energy": -0.822}, "volume_above_measured_percent": 4.0, "vCPU_hours": 2.0, "longest_run": "Our DFT code, r²SCANh relaxation (42 atoms, 9 k-points, 6 steps): 75 s on 32 vCPUs (AMD EPYC)"}]}, "without_a_value": [{"methods": ["AM05 in VASP"], "why": "It ran, and gave no value of this that we count. Its report says: Elemental S couldn't be calculated in AM05, so there is no formation energy."}, {"methods": ["SCAN in VASP"], "why": "Our set-up doesn't run it."}, {"methods": ["r²SCAN-L in VASP"], "why": "Our set-up doesn't run it."}, {"methods": ["OFR2 in VASP"], "why": "Our set-up doesn't run it."}], "notes_on_the_results": {"notes_on_several_methods": [{"methods": "all", "note": "Its formation energy is from bcc Rb (space group Im-3m), Ge (space group Fd-3m), black P (space group Cmce; measured enthalpies usually start from red P or else from white P, which lies higher) and orthorhombic S₈ (space group Fddd)."}]}}